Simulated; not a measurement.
{"formula": "Ba2NiTaO6", "space_group": "Fm-3m", "property": "magnetic ground state among collinear orders", "method": {"name": "r²SCAN+U (U = 2.4 eV on Ni)", "program": "dft", "known_error": "On oxides and halides with a U in our tests, it told rightly whether a magnet has a net moment or is an antiferromagnet in 158 of 184, missed measured ordered moments by 0.3 μB on average, and gave an order to 10 of 11 that really have none. Its competing phases and elements may have used any of our builds. Put on one zero, their energies agreed within 0.13 meV per atom in nine of ten, but about one magnetic run in fifty ended in another state."}, "notes": ["The moments are spins alone, and a site's is that within a sphere whose radius is about 0.4 of its atom's shortest bond.", "The values with spin–orbit coupling rest on a further run, with no atom moved and the spins started along c. All the others leave it out.", "The polarisation is averaged over about 0.1 eV."], "caution": "Some of these results are doubtful; see the notes after them.", "values": {"magnetic_order": "ferromagnetic", "kind_of_order_is_decided_in_this_method": true, "net_moment_μB_per_formula_unit": 1.0, "magnetisation_T": 0.089, "site_moments_μB": {"Ni": 1.41, "O": -0.08}, "spin_polarisation_at_fermi_level_percent": 100, "whole_band_gap_of_the_insulating_spin_eV": 3.27, "with_spin_orbit": {"sizes_of_spin_moments_μB": {"Ni": 1.41}, "net_spin_moment_μB_per_formula_unit": 1.0}, "without_it_on_the_same_k_points": {"sizes_of_spin_moments_μB": {"Ni": 1.41}, "net_spin_moment_μB_per_formula_unit": 1.0}, "list_of_orders": [{"order": "parallel spins", "energy_meV_per_magnetic_atom": 0}, {"order": "spins opposed in 2/3 of the Ni–Ni pairs at 5.70 Å", "energy_meV_per_magnetic_atom": 3.9}, {"order": "spins opposed in 1/4 of the Ni–Ni pairs at 5.70 Å", "energy_meV_per_magnetic_atom": 69}, {"order": "spins opposed in half of the Ni–Ni pairs at 5.70 Å", "energy_meV_per_magnetic_atom": 268}]}, "structure": {"cell": {"a": 8.065}, "sites": [["Ba", "8c", 0.25, 0.25, 0.25], ["Ni", "4a", 0, 0, 0], ["Ta", "4b", 0.5, 0.5, 0.5], ["O", "24e", 0.2534, 0, 0]], "relaxed_in": "r²SCAN+U (U = 2.4 eV on Ni)", "starting_structure": "a calculated one from the Alexandria database"}, "ground_state": {"method": "r²SCAN+U", "program": "dft", "energy_above_hull_meV_per_atom": 68}, "notes_on_the_results": {"notes": ["By their coarse meshes of k-points, the list's energies can be several meV off.", "This is the lowest state found from nine collinear starts. The list's distances and energies, per Ni, are from rougher runs with fewer k-points, on the structure relaxed from parallel spins. With the full k-points, and relaxed only where that promised a gain, the best other state lies 4.7 meV per Ni higher. The list leaves out the state without moments, which lies at +1015.", "The electrons with a U may settle in several states, and this is the lowest that a search found in this cell.", "It is a half-metal, with its gap in the minority spin.", "The crystal comes out as a metal with its U, which suits insulators: a U favours moments, and an order of charges or orbitals that would open a gap can be missed."]}}